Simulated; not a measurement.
{"formula": "LiTa3O8", "space_group": "C2/c", "property": "point defect", "of": {"defect": "Li on Ta's site", "site": ["Ta", "8f", 0.2406, 0.0868, 0.7463]}, "method": {"name": "r²SCAN supercell at one k-point, searched from several starting structures in PBEsol, corrected for its size, and set against HSE06's band edges, with the energies of the states that are stable or nearly so from a larger supercell of 192 atoms", "program": "VASP 6.6.1, with our DFT code for the band edges and the permittivity, and pydefect 0.10.1 for the correction", "known_error": "This sort of defect wasn't checked systematically, but donors' levels deeper than 0.1 eV were 0.4 eV from measured ones on average, and anion vacancies' 0.6 eV; formation energies were 0.5 eV off for Schottky and Frenkel pairs, nearly all in halides, and a like calculation of neutral oxygen vacancies was 0.8 eV off; those tests had no larger supercell."}, "notes": ["The remaining notes are on the crystal's structure and ground state.", "In a wide-gap oxide of Ti, V, Nb, Ta, Mo or W, the gap in r²SCAN is typically 0 to 15% below the measured edge of absorption, by our tests."], "caution": "Some of these results are doubtful; see the notes after them.", "values": {"host_band_gap_eV": 4.94, "stable_charges": null, "transition_levels": [{"charges": "+4/+3", "above_valence_band_eV": 0.23, "below_conduction_band_eV": 4.71}, {"charges": "+3/+1", "above_valence_band_eV": 1.32, "below_conduction_band_eV": 3.62}, {"charges": "+1/0", "above_valence_band_eV": null, "below_conduction_band_eV": null}, {"charges": "0/-1", "above_valence_band_eV": null, "below_conduction_band_eV": null}, {"charges": "-1/-2", "above_valence_band_eV": 1.99, "below_conduction_band_eV": 2.95}, {"charges": "-2/-4", "above_valence_band_eV": 2.06, "below_conduction_band_eV": 2.88}], "formation_energy_with_fermi_level_at_valence_band_top_eV": {"+4": 1.38, "+3": 1.61, "+2": 3.18, "+1": 4.24, "0": null, "-1": 7.29, "-2": 9.28, "-3": 11.6, "-4": 13.4}, "formation_energy_with_fermi_level_in_mid_gap_eV": 3.52, "growth_for_these_energies": {"favours_the_defect": "most", "chemical_potentials_from_elements_at_0_K_eV": {"Li": -3.31, "Ta": -8.12}, "in_equilibrium_with": ["O₂ gas at 1000 K and 1 bar", "solid LiTaO₃ from the Materials Project"]}, "opposite_growth": {"chemical_potentials_from_elements_at_0_K_eV": {"Li": -1.95, "Ta": -0.39}, "in_equilibrium_with": ["solid Ta₂O₅ (structure by analogy)", "solid LiTa₄O₈ (structure by analogy)"], "adds_to_formation_energy_eV": 6.37}, "unpaired_electrons": {"+4": 0, "+3": 1, "+1": 1, "0": 0, "-1": 1, "-2": 0, "-4": 0}}, "structure": {"cell": {"a": 9.429, "b": 11.565, "c": 5.045, "beta": 90.95}, "sites": [["Li", "4e", 0, 0.1571, 0.25], ["Ta", "4e", 0, 0.6692, 0.25], ["Ta", "8f", 0.2406, 0.0868, 0.7463], ["O", "8f", 0.1167, 0.197, 0.6048], ["O", "8f", 0.1166, 0.3219, 0.0754], ["O", "8f", 0.1325, 0.4365, 0.5817], ["O", "8f", 0.1461, 0.0491, 0.0639]], "relaxed_in": "r²SCAN", "starting_structure": "a calculated one from the Materials Project"}, "ground_state": {"method": "r²SCAN", "program": "our DFT code", "energy_above_hull_meV_per_atom": 0, "magnetic_order": "none"}, "notes_on_the_results": {"notes": ["Charges from +4 to −4 were calculated, in a supercell of 96 atoms whose images lie 10.1 Å apart. There, at one mean-value k-point, away from Γ, VASP relaxed 193 defect structures with PBEsol, and then, with r²SCAN, the best at each charge that the defect held. A relaxation stops, often at its first step in the second functional, once it is predicted to gain under 4 meV more in the first or 8 meV in the second, and that gain is counted. One that runs out of steps may have up to 50 meV left. The size correction (after Kumagai and Oba) uses a static permittivity of 24 to 30 by axis. Each of two sites of Ta had its own search through the charges. The numbers here are for the site Ta2, on which the defect costs least in r²SCAN, to within 0.05 eV, at a charge of +1.", "Aligned by the mean electrostatic potential, HSE06's valence-band top lies 0.70 eV below r²SCAN's, and its conduction-band bottom 0.33 eV above r²SCAN's, whose gap is 3.91 eV with the supercell's settings. These values leave out spin–orbit coupling, which narrows the ground state's gap by 0.03 eV. Unless it is said below, a deep level stays put while those edges move, so its depth changes by that edge's shift.", "With r²SCAN, VASP also relaxed the states that are stable or nearly so in a larger supercell, of 192 atoms whose images lie 13.7 Å apart, and corrected them likewise. That changed their energies by +0.37 eV at +4, +0.27 eV at +3, +0.10 eV at +2, +0.07 eV at +1, +0.11 eV at 0, +0.06 eV at −1, +0.07 eV at −2, +0.18 eV at −3 and +0.33 eV at −4. The results include those changes, while the structures, the relaxation that follows a capture and any other state's energy are the first cell's. Counting from the valence-band top, the first cell alone gave (+4/+3) at 0.33 eV; (+3/+1) at 1.42 eV; (+1/−1) at 1.53 eV; (−1/−4) at 1.95 eV. Not all of that is settled. A still larger cell might move (−2/−4) and the formation energy by up to as much again, either way.", "The level (+3/+1) takes more than one electron at once (negative U), and there the charge +2 lies 0.26 eV higher. The level (−2/−4) takes more than one electron at once (negative U), and there the charge −3 lies 0.26 eV higher.", "At a charge of −4, it has 5 O at 1.91 to 2.28 Å, where Ta had 5 O at 1.86 to 2.08 Å. At a charge of −2, it has 5 O at 1.88 to 2.09 Å, where Ta had 5 O at 1.86 to 2.08 Å, and lies 0.3 Å off the site, and 2 O atoms have moved 0.6 to 0.8 Å off their sites, and two O have formed a bond of 1.48 Å. At a charge of −1, with one unpaired electron and 90% of the atoms' spin on two O, it has 5 O at 1.82 to 2.05 Å, where Ta had 5 O at 1.86 to 2.08 Å, and lies 0.5 Å off the site, and 2 O atoms have moved 0.7 to 0.8 Å off their sites, and two O have formed a bond of 1.34 Å. At a charge of +1, with one unpaired electron and 95% of the atoms' spin on three O, it has 3 O at 1.81 to 1.92 Å, where Ta had 5 O at 1.86 to 2.08 Å (of which 3 O are now 2.45 to 3.00 Å away), and lies 1.5 Å off the site, and one O atom has moved 1.7 Å towards the defect's site, and two O have formed a bond of 1.36 Å. At a charge of +3, with one unpaired electron and 94% of the atoms' spin on three O, it has 4 O at 1.84 to 1.95 Å, where Ta had 5 O at 1.86 to 2.08 Å (of which 2 O are now 2.28 to 2.98 Å away), and lies 1.3 Å off the site, and one O atom has moved 1.8 Å off its site, and two O have formed a bond of 1.33 Å.", "At a charge of 0 it or the atoms near it can rearrange, but the best such structure that was found misses being stable by 0.30 eV where it comes nearest: it has 6 O at 1.87 to 2.21 Å, where Ta had 5 O at 1.86 to 2.08 Å, and lies 0.7 Å off the site, and one O atom has moved 1.6 Å off its site, and two O have formed a bond of 1.45 Å.", "At a charge of −2 the defect can capture an electron from the conduction-band bottom, which frees 2.62 eV. Its luminescence isn't settled, since with the atoms held the charge of −3 didn't stay on the defect, so these numbers are only for information. The atoms then move, by 6.7 amu^½ Å in mass-weighted distance, and give 2.91 eV to phonons, which is more than that, so it gives off no light. Of that relaxation, 0.18 eV is the correction for the cell's size, mostly for the ions' polarisation beyond it. The motion and its forces are only those within the cell. By the forces that set off that motion, the phonons' mean energy is 18 meV, and so the Huang–Rhys factor is 166. The two states' parabolas cross 0.01 eV up, which is the classical barrier to capture without light. Any error in HSE06's gap passes into these energies. This capture is at the level (−2/−3), 2.32 eV above the valence-band top and 2.62 eV below the conduction-band bottom. That isn't among the levels above, since the state at a charge of −3 misses being stable by 0.26 eV where it comes nearest. In that state, with one unpaired electron and 79% of the atoms' spin on one O, it has 5 O at 1.92 to 2.21 Å, where Ta had 5 O at 1.86 to 2.08 Å.", "That near the valence-band top, and at so high a charge, (+4/+3) may not lie in the gap at all, given the error of the correction for the cell's size.", "The levels on the other site are only for information, and are from r²SCAN's energies in the first supercell, counted from HSE06's valence-band top. On Ta1 it costs 0.24 eV more in mid-gap, and has (+4/+3) at 0.74 eV; (+3/0) at 1.17 eV; (0/−1) at 1.45 eV; (−1/−4) at 1.62 eV.", "The closed shell at a charge of 0 came out unstable beside a stable open one, from whose structure it wasn't started. So a lower form or spin of it may have been missed, and its energy and levels aren't settled.", "These numbers aren't settled, and are only for information. The charges that came out stable are +4, +3, +1, −1, −2 and −4. With the Fermi level at the valence-band top, the formation energy came out at 6.07 eV at a charge of 0. Counted from the valence-band top, the runs put the level (+1/−1) at 1.52 eV.", "O₂ is taken as no richer than at 1000 K and 1 bar, and all else is at 0 K. With the Fermi level less than 1.59 eV below the conduction-band bottom its energy is below zero, so it would form until it had pushed the Fermi level back.", "The level (+4/+3) lies inside r²SCAN's own valence band, and would leave the gap if it moved with that edge to HSE06's. By this method, the last hole at a charge of +4 is bound hardly more deeply, if at all, than one that traps itself in the perfect crystal, which gains 0.77 eV with its self-interaction avoided. So it may belong or pass to the host, and that charge may not be stable. Its structure at a charge of +4 isn't described here, and may differ by bonds that are broken or made. This Li has no valence electron left to give once the defect's charge is −4, so at −2 the further holes are on the host's atoms. Only the nearest neighbours are listed, so longer bonds may be left out. An element's sites are numbered in the order in which the structure lists them. In such a compound of Ta, HSE06's gap may be too wide as well as too narrow, and the levels' depths err with it. The edges' error also passes into the formation energies of charged states, and of those with a shallow or localised carrier."]}, "run_times": {"this_property": ["Our DFT code, r²SCAN single point (24 atoms, 36 k-points): 7 s on 4 vCPUs (AMD EPYC 9R45).", "Our DFT code, HSE06 single point with band energies (24 atoms, 24 k-points, bands at 6 k-points): 64 s on 16 vCPUs (AMD EPYC).", "Our DFT code, r²SCAN single point with band energies (24 atoms, 90 k-points, bands at 4 k-points): 7 s on 16 vCPUs (AMD EPYC).", "Our DFT code, r²SCAN DFPT Γ-point phonons, permittivity and Born charges with their ground state (24 atoms, 36 k-points, further k-points of its own for the field's response): 52 s on 16 vCPUs (AMD EPYC).", "pydefect, finite-size charge corrections, 188 runs: 2 to 4 s each on 4 vCPUs, summing to 7.4 min.", "Its runs, timed or not, include those on the perfect crystal, and any on an element, but not those behind its hull of competing phases."]}}